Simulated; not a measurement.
{"material": "amorphous Nb₂Si₂O₉ on GaN", "family": "amorphous insulators on GaN and silicon carbide", "design": {"channel": "GaN", "host": "Nb", "guest": "Si", "share": 0.5, "nitrogen": 0}, "what": "one cell of amorphous Nb₂Si₂O₉", "formula": "Nb16O72Si16", "method": "Quenched from the melt with the learned potential PET-MAD, which also gave the vibrations, and relaxed with its cell in r²SCAN (our DFT code). The gap with vibrations is from one snapshot, so its difference from the gap at rest is noisy. A gap is at Γ. It passes over one filled level for every 20 anions, and up to as many empty ones that are spread over fewer than ten atoms. The number of empty levels that are passed over is 0 in r²SCAN, 0 in HSE06, and in dielectric-dependent PBE0 0 at rest and 2 in the snapshot. So those four gaps may not all end on the same level. With no empty level passed over in each, and the same filled ones, the gaps would be 3.66, 4.75, 6.45 and 5.96 eV. Our DFT code is version 0.2.0, and VASP is version 6.6.1, in our patched build r10. PET-MAD gives forces in two ways, as the gradient of its energy and by a quicker direct prediction, which needn't agree with it. This cell was quenched with the gradient, and the glasses in the method's own check against measurements with the direct forces. The optical permittivity is from r²SCAN in VASP.", "check_against_measurements": {"summary": "Barriers for holes were compared with 18 photoemission values from three groups, mostly of simple oxides on GaN. A change of insulator within one group's values was 0.63 eV off, against 1.03 eV for predicting no change, but among the metal oxides alone it was hardly better than predicting no change. Barriers for electrons failed the same check (1.6 eV off, no better than no change), and oxynitrides, the interface's own dipole and the other properties are unchecked.", "properties": {"barrier for holes": {"bar": "missed, with an error in a change of 0.63 eV, where 0.5 was allowed and predicting no change gives 1.03", "least_change_taken_as_resolved": "0.65 eV"}}, "failed": {"barrier for electrons": "an error in a change of 1.63 eV, against a bar of 0.50 and 1.60 for predicting no change"}}, "known_limit": "Against 12 measured cases on GaN and SiC, ten of this method's conduction edges were within about 0.8 eV, as often high as low. MgO's was about 3 eV too low, and that of an oxide of Al and Ti 1.5 eV too high. So a change in the barrier for electrons between insulators was no better than predicting none.", "caveats": ["By our own rule, a cell is partly crystallised if its cations' strongest Bragg peak is over half a perfect crystal's. Glassy ones have 0.15 to 0.4 of it, and some lie between.", "The hybrid's gaps of these glasses can miss those of real films by about 2 eV either way. Silica's is 9.9 eV against a measured 8.9 (Afanas'ev and Stesmans, 2000), and MgO's barriers on GaN are 2.3 eV for holes and 0.1 for electrons, against a measured 1.2 and 2.8 (Supardan and colleagues, 2019)."], "quench_ps": 13.8, "partly_crystallised": false, "density_g_cm3": 2.892, "optical_permittivity_zz": 2.877, "gap_ev": {"r2scan": 3.663, "hse06": 4.754, "dielectric_dependent_pbe0": 6.454, "dielectric_dependent_pbe0_with_vibrations": 6.345}, "cations": {"Nb": {"anions_around": 4.938, "median_bond_angstrom": 1.92}, "Si": {"anions_around": 4.0, "median_bond_angstrom": 1.623}}, "largest_force_left_ev_angstrom": 0.016, "structure_from_learned_potential": {"lattice_angstrom": [[12.131, 0.0, 0.0], [0.0, 12.131, 0.0], [0.0, 0.0, 12.131]], "sites_fractional": [["Nb", 0.4567, 0.9054, 0.1866], ["O", 0.3743, 0.4364, 0.2718], ["O", 0.8519, 0.4262, 0.9959], ["Nb", 0.704, 0.2966, 0.6786], ["O", 0.9181, 0.341, 0.1808], ["O", 0.7331, 0.3573, 0.3109], ["O", 0.6207, 0.9069, 0.1231], ["O", 0.1284, 0.3377, 0.5781], ["O", 0.6529, 0.9529, 0.5551], ["O", 0.5167, 0.7718, 0.4785], ["O", 0.7397, 0.7531, 0.4273], ["O", 0.0261, 0.2832, 0.0031], ["O", 0.536, 0.7312, 0.8441], ["O", 0.4633, 0.7953, 0.0556], ["Si", 0.0022, 0.3382, 0.5386], ["Nb", 0.8004, 0.523, 0.5924], ["O", 0.6415, 0.5445, 0.8976], ["O", 0.2517, 0.5012, 0.6623], ["Nb", 0.2714, 0.5563, 0.0352], ["Si", 0.8597, 0.7702, 0.9297], ["O", 0.594, 0.3122, 0.7779], ["Nb", 0.4237, 0.3122, 0.7987], ["Si", 0.617, 0.3439, 0.241], ["O", 0.2687, 0.7387, 0.6585], ["O", 0.1752, 0.1618, 0.86], ["O", 0.4157, 0.518, 0.0731], ["O", 0.3134, 0.3845, 0.4798], ["Si", 0.4559, 0.5139, 0.2052], ["O", 0.015, 0.1085, 0.729], ["O", 0.1041, 0.732, 0.822], ["O", 0.1858, 0.4361, 0.0374], ["O", 0.4596, 0.4695, 0.7817], ["Si", 0.5686, 0.0827, 0.8606], ["Nb", 0.3441, 0.0509, 0.5645], ["O", 0.3275, 0.3304, 0.9123], ["O", 0.2211, 0.076, 0.6615], ["O", 0.9113, 0.5568, 0.2619], ["O", 0.8408, 0.9268, 0.1373], ["Si", 0.9072, 0.3151, 0.0492], ["Nb", 0.538, 0.6003, 0.7508], ["O", 0.4621, 0.0461, 0.6428], ["Nb", 0.5742, 0.8285, 0.9591], ["Si", 0.6954, 0.0506, 0.6361], ["Si", 0.7235, 0.9684, 0.1866], ["O", 0.9299, 0.4329, 0.599], ["O", 0.2645, 0.6038, 0.8888], ["Nb", 0.7842, 0.5126, 0.8854], ["O", 0.328, 0.8268, 0.2394], ["O", 0.1228, 0.9476, 0.8079], ["Si", 0.8812, 0.8015, 0.1609], ["Si", 0.1378, 0.0742, 0.7661], ["Nb", 0.8643, 0.6885, 0.348], ["Si", 0.3235, 0.6973, 0.2643], ["O", 0.1116, 0.3917, 0.8162], ["O", 0.4113, 0.0307, 0.1434], ["O", 0.2673, 0.2385, 0.2714], ["O", 0.328, 0.3009, 0.6778], ["O", 0.8163, 0.5415, 0.4392], ["O", 0.6553, 0.0499, 0.7635], ["O", 0.3675, 0.1604, 0.4608], ["O", 0.7795, 0.7306, 0.2152], ["O", 0.4646, 0.1618, 0.8324], ["O", 0.727, 0.9462, 0.3188], ["O", 0.6984, 0.3973, 0.5645], ["O", 0.0075, 0.83, 0.6556], ["O", 0.8238, 0.2154, 0.025], ["O", 0.5258, 0.9621, 0.9035], ["Si", 0.7008, 0.185, 0.0666], ["O", 0.5241, 0.2767, 0.3064], ["O", 0.7322, 0.8066, 0.9485], ["O", 0.9261, 0.8559, 0.8537], ["O", 0.8584, 0.6471, 0.8748], ["O", 0.3328, 0.8965, 0.5143], ["O", 0.4452, 0.641, 0.2474], ["O", 0.9651, 0.7842, 0.2639], ["O", 0.8317, 0.2263, 0.7379], ["O", 0.7915, 0.439, 0.7536], ["O", 0.9683, 0.7204, 0.4647], ["O", 0.5811, 0.4713, 0.2148], ["O", 0.6442, 0.293, 0.1197], ["O", 0.925, 0.7533, 0.0452], ["O", 0.5217, 0.922, 0.3307], ["Nb", 0.1583, 0.3094, 0.9209], ["Si", 0.0416, 0.8441, 0.7858], ["O", 0.244, 0.6407, 0.1686], ["O", 0.9833, 0.3651, 0.4073], ["O", 0.6631, 0.5877, 0.6666], ["O", 0.7111, 0.0981, 0.1662], ["Nb", 0.6373, 0.8707, 0.4252], ["O", 0.6638, 0.1734, 0.5908], ["Nb", 0.1963, 0.6326, 0.7338], ["Nb", 0.3735, 0.7488, 0.5246], ["Si", 0.2531, 0.3843, 0.5964], ["Nb", 0.3666, 0.293, 0.3544], ["O", 0.8648, 0.658, 0.6384], ["O", 0.3023, 0.685, 0.4001], ["O", 0.9473, 0.2176, 0.5565], ["O", 0.8299, 0.0428, 0.6305], ["Nb", 0.8766, 0.4164, 0.3082], ["O", 0.4489, 0.6511, 0.6392], ["O", 0.0751, 0.6247, 0.6334], ["Si", 0.9091, 0.1457, 0.6632], ["Si", 0.9809, 0.7127, 0.5967], ["O", 0.6351, 0.1375, 0.962]]}, "structure_after_r2scan": {"lattice_angstrom": [[12.138, 0.007, -0.214], [0.007, 12.265, -0.188], [-0.214, -0.188, 11.915]], "sites_fractional": [["Nb", 0.4525, 0.9009, 0.1796], ["O", 0.3793, 0.4413, 0.2833], ["O", 0.8527, 0.4214, 0.9941], ["Nb", 0.7047, 0.2996, 0.6776], ["O", 0.9241, 0.3425, 0.1812], ["O", 0.7386, 0.3498, 0.3118], ["O", 0.6188, 0.9143, 0.1205], ["O", 0.127, 0.3355, 0.5814], ["O", 0.6565, 0.9506, 0.559], ["O", 0.5143, 0.7746, 0.4855], ["O", 0.7326, 0.7464, 0.4187], ["O", 0.0221, 0.2751, 0.9969], ["O", 0.5389, 0.7322, 0.838], ["O", 0.4668, 0.7941, 0.0462], ["Si", 1.0, 0.3396, 0.5417], ["Nb", 0.7969, 0.522, 0.5897], ["O", 0.6457, 0.5489, 0.8999], ["O", 0.2508, 0.5009, 0.6652], ["Nb", 0.2728, 0.5425, 0.0356], ["Si", 0.8623, 0.7761, 0.9269], ["O", 0.5956, 0.3148, 0.7764], ["Nb", 0.4255, 0.3166, 0.8035], ["Si", 0.6169, 0.343, 0.2466], ["O", 0.2725, 0.7397, 0.661], ["O", 0.1875, 0.1541, 0.8684], ["O", 0.4182, 0.5082, 0.0786], ["O", 0.3087, 0.3816, 0.4809], ["Si", 0.4592, 0.5133, 0.2138], ["O", 0.0212, 0.1191, 0.7309], ["O", 0.1096, 0.7369, 0.8222], ["O", 0.1814, 0.4283, 0.0437], ["O", 0.4608, 0.4711, 0.7842], ["Si", 0.5668, 0.0829, 0.8582], ["Nb", 0.3408, 0.0529, 0.5601], ["O", 0.3301, 0.3374, 0.9167], ["O", 0.2216, 0.0739, 0.6606], ["O", 0.9016, 0.556, 0.252], ["O", 0.8377, 0.936, 0.1457], ["Si", 0.9073, 0.3115, 0.0477], ["Nb", 0.5386, 0.5983, 0.7483], ["O", 0.4616, 0.0495, 0.6391], ["Nb", 0.5769, 0.8346, 0.9541], ["Si", 0.6994, 0.0533, 0.6372], ["Si", 0.7202, 0.9751, 0.1933], ["O", 0.9285, 0.4352, 0.6015], ["O", 0.2607, 0.5957, 0.8907], ["Nb", 0.7876, 0.5162, 0.8888], ["O", 0.3264, 0.8218, 0.2308], ["O", 0.121, 0.95, 0.805], ["Si", 0.8796, 0.8121, 0.1625], ["Si", 0.1417, 0.074, 0.7668], ["Nb", 0.8584, 0.6862, 0.339], ["Si", 0.3257, 0.6958, 0.2619], ["O", 0.1131, 0.3737, 0.8143], ["O", 0.4034, 0.0239, 0.1394], ["O", 0.2738, 0.2452, 0.2568], ["O", 0.3279, 0.301, 0.6794], ["O", 0.8129, 0.5378, 0.4339], ["O", 0.6577, 0.0545, 0.7647], ["O", 0.3606, 0.159, 0.4551], ["O", 0.7786, 0.7345, 0.2014], ["O", 0.4663, 0.1668, 0.8324], ["O", 0.7224, 0.9464, 0.3255], ["O", 0.6976, 0.394, 0.5593], ["O", 0.0081, 0.8258, 0.6498], ["O", 0.8192, 0.2142, 0.0317], ["O", 0.5229, 0.9617, 0.8917], ["Si", 0.6982, 0.1848, 0.0739], ["O", 0.526, 0.2788, 0.3127], ["O", 0.735, 0.8144, 0.9425], ["O", 0.9272, 0.8554, 0.8472], ["O", 0.8621, 0.6493, 0.88], ["O", 0.3295, 0.8969, 0.5135], ["O", 0.449, 0.6423, 0.2508], ["O", 0.9586, 0.7903, 0.2718], ["O", 0.8343, 0.2328, 0.7415], ["O", 0.7919, 0.4425, 0.753], ["O", 0.9658, 0.709, 0.4597], ["O", 0.5846, 0.4708, 0.2269], ["O", 0.6361, 0.2925, 0.1207], ["O", 0.9305, 0.7716, 0.0459], ["O", 0.5185, 0.9144, 0.329], ["Nb", 0.1596, 0.3011, 0.9259], ["Si", 0.0432, 0.8447, 0.7828], ["O", 0.2458, 0.6319, 0.1665], ["O", 0.9854, 0.3678, 0.4085], ["O", 0.6627, 0.5864, 0.6636], ["O", 0.7091, 0.1044, 0.1784], ["Nb", 0.6347, 0.8663, 0.4265], ["O", 0.6657, 0.1723, 0.5893], ["Nb", 0.1996, 0.6353, 0.7346], ["Nb", 0.3713, 0.7515, 0.5263], ["Si", 0.2513, 0.3832, 0.5988], ["Nb", 0.3681, 0.2948, 0.3542], ["O", 0.865, 0.6564, 0.6374], ["O", 0.3001, 0.6867, 0.3969], ["O", 0.9425, 0.2218, 0.5567], ["O", 0.8339, 0.0472, 0.6341], ["Nb", 0.8767, 0.4182, 0.3087], ["O", 0.4473, 0.6446, 0.634], ["O", 0.0763, 0.6218, 0.6315], ["Si", 0.9113, 0.1525, 0.6657], ["Si", 0.98, 0.7064, 0.5938], ["O", 0.6325, 0.1295, 0.9688]]}, "run_times": ["r²SCAN and HSE06 on the channel's crystal in our DFT code (4 atoms): 11 s on 16 vCPUs (Intel Xeon).", "melt and quench of the insulator on the channel with PET-MAD, 10 runs (294 atoms): 771 to 1,895 s each on 16 vCPUs (AMD EPYC, Intel Xeon).", "r²SCAN relaxation of the stack in our DFT code, 10 runs (384 atoms): 396 to 852 s each on 16 vCPUs (AMD EPYC, Intel Xeon).", "melt, quench and vibrations of the glass with PET-MAD, on its energy's gradient, 6 runs (104 atoms): 1,958 to 2,135 s each on 4 vCPUs (Intel Xeon).", "r²SCAN relaxation of the glass in our DFT code, 6 runs (104 atoms): 126 to 1,464 s each on 16 vCPUs (AMD EPYC, Intel Xeon).", "levels of the glass in our DFT code, once with HSE06 and twice with dielectric-dependent PBE0, 6 runs (104 atoms): 241 to 674 s each on 16 vCPUs (AMD EPYC, Intel Xeon)."]}